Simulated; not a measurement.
{"formula": "Sc6RhIn5", "space_group": "Cmmm", "property": "Bader charges", "method": {"name": "r²SCAN, with Bader's analysis of the density", "program": "our DFT code", "known_error": "In our tests on over 100 crystals, our DFT code's and VASP's mean charges of an element differed by 0.01 e in the median, and by about 0.3 e at most, in perchlorates, where our DFT code's match a calculation with all the electrons."}, "notes": ["Sites are numbered by element in the order of the structure's list, and are given only where an element's atoms differ by 0.05 e or more.", "A Bader charge is not an oxidation state: in a salt it's usually smaller, and in an alloy it also counts how the atoms share the space.", "Our own script averages the atoms' charges, and gives any maximum of the density on a bond between two like atoms of a non-metal or metalloid to those atoms.", "Electrons between the atoms, as in an electride, count as an atom's unless the density has a maximum there."], "values": {"mean_charges_e": {"Sc": 1.4, "Rh": -2.09, "In": -1.27}, "charges_of_unlike_sites_e": {"In1": -1.38, "In2": -1.26, "In3": -1.22}, "mean_basin_volumes_Å3": {"Sc": 12.7, "Rh": 29.7, "In": 30.0}}, "structure": {"cell": {"a": 4.984, "b": 14.886, "c": 6.893}, "sites": [["Sc", "4k", 0, 0, 0.2388], ["Sc", "8n", 0, 0.3435, 0.2389], ["Rh", "2b", 0.5, 0, 0], ["In", "2c", 0.5, 0, 0.5], ["In", "4i", 0, 0.1691, 0], ["In", "4j", 0, 0.1735, 0.5]], "relaxed_in": "r²SCAN", "starting_structure": "a calculated one from the Alexandria database"}, "ground_state": {"method": "r²SCAN", "program": "our DFT code", "energy_above_hull_meV_per_atom": 71, "magnetic_order": "none"}, "run_times": {"this_property": ["Our DFT code, r²SCAN single point with Bader charges (12 atoms, 360 k-points): 14 s on 16 vCPUs (AMD EPYC)."]}}